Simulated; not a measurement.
{"formula": "LaAmI4", "space_group": "C2/c", "property": "band gap", "method": {"name": "HSE06, without phonons or spin–orbit coupling", "program": "our DFT code", "known_error": "We have no test on such magnets, and in our tests on four magnetic dioxides of actinides HSE06 missed the measured gap by 0.3 eV on average."}, "notes": ["Whether the gap is direct is judged in the zone of the magnetic cell, which is twice as large as the crystal's primitive cell and folds its bands.", "With americium this gap may depend on the code: in our one test, of its diiodide, VASP's was 0.4 eV narrower than our DFT code's.", "Spin–orbit coupling, which is left out, splits the 5f bands of americium, and may change this gap markedly.", "HSE06 with spin–orbit coupling isn't set up here for magnets.", "The remaining notes are on the crystal's structure and ground state.", "Nearly all the compounds of Am from which the hull is built are copies of like elements' compounds, so a missing competing phase is likelier than usual.", "In our tests against measurement, r²SCAN bound trivalent americium too weakly, by about 0.8 eV for each Am atom, and tetravalent by 0.4. So it can make americium divalent where it really isn't.", "r²SCAN puts the filled 5f levels of americium too high and the empty ones too low, so the real gap may be much wider than r²SCAN's, as it was by 1.5 to 2 eV in our tests of three dioxides.", "The ground state's band edges weren't searched for again with spin–orbit coupling, so its gap with that may be too wide. The ground state's two gaps alone don't show whether spin–orbit coupling has inverted the bands.", "r²SCAN+rVV10 can choose the wrong magnetic order, or give one to a crystal that really has none."], "values": {"band_gap_eV": 0.55, "gap_type": "direct", "least_direct_gap_eV": 0.55, "band_gap_with_spin_orbit_eV": null}, "structure": {"cell": {"a": 10.172, "b": 14.69, "c": 7.461, "beta": 125.39}, "sites": [["La", "4e", 0, 0.0002, 0.25], ["Am", "4e", 0, 0.634, 0.25], ["I", "8f", 0.1249, 0.1811, 0.0924], ["I", "8f", 0.1903, 0.4378, 0.2591]], "relaxed_in": "r²SCAN+rVV10", "starting_structure": "a guess, made by putting other elements into another crystal's structure, with its cell estimated from like compounds, by learned potentials and a fit to DFT's volumes"}, "ground_state": {"method": "r²SCAN+rVV10", "program": "our DFT code", "energy_above_hull_meV_per_atom": 0, "band_gap_eV": 0.41, "band_gap_with_spin_orbit_eV": 0.41, "magnetic_order": "antiferromagnetic"}, "run_times": {"this_property": ["Our DFT code, HSE06 single point with band energies, 2 runs (24 atoms, 8 k-points, bands at 4 k-points, spin-polarised): 16 to 17 min each on 32 vCPUs (AMD EPYC).", "Our DFT code, PBEsol+U single point, 2 runs (24 atoms, 4 k-points, spin-polarised): 20 to 21 s each on 4 vCPUs (AMD EPYC).", "Our DFT code, PBEsol+U search for the lowest filling of the orbitals (24 atoms, 4 k-points, spin-polarised, light settings): 30 s on 4 vCPUs (AMD EPYC).", "Together these used 18 vCPU-hours."]}}